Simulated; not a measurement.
{"formula": "Ti4C2Se", "space_group": "Cmcm", "property": "optical response and colour of a metal", "method": {"name": "r²SCAN", "program": "dft", "known_error": "In our tests on 21 metals, its reflectance near 633 nm missed the measured one by 4 percentage points in the median, but by 19 to 28 in copper, TiN and AuAl₂, and in an earlier test by 38 in VN."}, "notes": ["The spectrum is that of independent particles, without local fields or spin–orbit coupling. The free electrons' damping isn't calculated, but taken as 0.1 eV. The transitions between bands are smeared by 0.1 eV, and their lifetimes, which would smooth peaks and dips, are left out.", "A reflectance is a flat surface's at normal incidence, and the colour is that of its mirror reflection in daylight. They and ε are means over polarisations. The film is free-standing and has that mean ε, and the sunlight is AM1.5G. The sphere is far smaller than the wavelength, and a value for a range is a mean over photon energy.", "The lowest plasmon is taken as the first energy at which ε₁ rises through zero with an ε₂ under 2, or under 5 if that zero is sharp. The strongest peak of energy loss can lie far higher. Over 8 eV ε₁ often grazes zero, so the plasmon can be many eV wide, and another zero could have counted. Its energy hasn't been tested against measurement."], "values": {"unscreened_plasma_energy_of_free_electrons_eV": 2.83, "least_unscreened_plasma_energy_over_polarisations_eV": 2.36, "polarisation_of_plasmon_and_onset": "along a", "lowest_plasmon_eV": 21.0, "interband_onset_eV": null, "reflectance_percent": {"450 nm": 42, "550 nm": 46, "633 nm": 51, "650 nm": 51}, "permittivity_at_633_nm": {"ε1": 0.7, "ε2": 17}, "interband_ε2": {"0.5 eV": 54, "0.75 eV": 50, "1 eV": 37, "1.25 eV": 26, "1.5 eV": 20, "2 eV": 17, "3 eV": 11, "5 eV": 9.6}, "colour_CIELAB": {"L*": 74, "a*": 1, "b*": 5, "C*": 5}, "sunlight_absorbed_by_an_opaque_piece_percent": 46, "daylight_through_a_10_nm_film_percent": 29, "width_of_hyperbolic_range_eV": 0.0, "absorption_of_a_small_sphere_in_water_um2_per_um3": {"400 to 700 nm": 16, "700 to 1350 nm": 5.9}, "mean_interband_ε2_from_800_to_2500_nm": 37}, "structure": {"cell": {"a": 3.226, "b": 10.416, "c": 10.768}, "sites": [["Ti", "4a", 0, 0, 0], ["Ti", "4c", 0, 0.4226, 0.25], ["Ti", "8f", 0, 0.2582, 0.6051], ["C", "8f", 0, 0.3656, 0.0618], ["Se", "4c", 0, 0.1095, 0.25]], "relaxed_in": "r²SCAN", "starting_structure": "a calculated one from the Alexandria database"}, "ground_state": {"method": "r²SCAN", "program": "dft", "energy_above_hull_meV_per_atom": 50, "magnetic_order": "none"}, "notes_on_the_results": {"notes": ["The free electrons' plasma energy is 2.83 eV (3.4 along a, 2.6 along b and 2.4 along c). The plasmon is given for light polarised along a, where the crystal conducts best. That polarisation's ε₁ first rises through zero at 2.00 eV, but with an ε₂ of 14 that is too damped to count as a plasmon. The lowest zero that is sharp, or has little loss, is the plasmon at 21.00 eV.", "For light polarised along a, the ε₂ of the transitions between bands is already over 1 at 0.3 eV, the lowest energy that is looked at, so no onset is given. A clear window, in which it stays under 1 just above the plasmon, is looked for only where the plasmon lies under 5 eV.", "At 633 nm, by axis, ε is −0.22 + 14i along a, 1.1 + 20i along b and 1.2 + 19i along c. Depending on the polarisation, it reflects 48% along a, 52% along b and 51% along c, a contrast of 4 points.", "The absorption of a small sphere of it in water has no strong, clear peak between 0.5 and 5 eV, but rises to 42 μm² per μm³ by 5 eV. The sphere's plasmon needs ε₁ near −3.5 and a small ε₂.", "From 1.26 eV to 2.00 eV, ε₁ is negative for one polarisation and positive for another, and that is the widest of several such stretches. But to count as hyperbolic it has to be larger in size than ε₂ in both, and no such range is 0.05 eV wide. Within that stretch it comes nearest at 1.54 eV, where ε is −2.0 + 18i along a, 2.6 + 22i along b and 2.0 + 21i along c."]}, "run_times": {"this_property": ["r²SCAN single point with independent-particle optics (14 atoms, 324 k-points, 172 bands, k·p interpolation between the k-points): 2.4 min on 4 vCPUs (AMD EPYC)."]}}